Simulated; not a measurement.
{"formula": "DyHg2", "space_group": "P6/mmm", "property": "magnetic moments under pressure", "method": {"name": "r²SCAN, from cells of slightly less and more volume with the shape and atoms relaxed, at 0 K", "program": "our DFT code", "known_error": "In our tests of r²SCAN on three strongly magnetic metals, the net moment's fall with pressure was within 12% of the measured one in two of them, but three times too small in YFe₂, and in 29 crystals whose d ln m/d ln V was 1 or more, another meta-GGA found no magnetic order in half, and typically differed by a factor of two in the rest; none of those tests used our PAW files with 4f in the core."}, "notes": ["The values leave out spin–orbit coupling.", "The remaining notes are on the crystal's structure and ground state.", "Dy is calculated as trivalent, with its 4f electrons held in the core, so their moment and levels are left out. Its PAW file is pslibrary's, regenerated with an added f projector that was set by agreement with VASP.", "The ground state's values with spin–orbit coupling are our DFT code's without it, plus the changes that VASP finds in r²SCAN, since our DFT code can't add it with our PAW files that hold 4f electrons in the core."], "caution": "The crystal's structure or ground state is in some doubt; see the notes after the results.", "values": {"log_moment_slope_with_log_volume": -1.0, "hydrostatic_bulk_modulus_GPa": 72.2}, "structure": {"cell": {"a": 4.861, "c": 3.455}, "sites": [["Dy", "1a", 0, 0, 0], ["Hg", "2d", "1/3", "2/3", 0.5]], "relaxed_in": "r²SCAN", "starting_structure": "a measured one from the Crystallography Open Database"}, "ground_state": {"method": "r²SCAN", "program": "our DFT code", "energy_above_hull_meV_per_atom": 13, "magnetic_order_without_4f_moments": "ferromagnetic"}, "notes_on_the_results": {"notes": ["With 2% less and more volume (steps of 0.02 in ln V), and the shape and atoms relaxed, in the same magnetic order, the pressure changes by +1.51 and −1.38 GPa, which is a bulk modulus of 72.2 GPa. Each 1% of volume changes a by 0.22% and c by 0.56%.", "The integral of the spin density's size, which is 0.07 μB per atom, changes by +2.30% when squeezed and by −1.71% when stretched, so d ln m/d ln V is −1.00. The net moment changes by +0.006 and −0.005 μB per formula unit.", "The remaining notes are on the crystal's structure and ground state.", "Learned potentials relaxed some other structures of this formula and put them higher, and DFT didn't calculate them, so one may still be lower.", "DFT often gives a metal weak moments, outside its 4f shells, that the real one lacks, so this one's may not be real."]}, "run_times": {"this_property": ["Our DFT code, r²SCAN relaxation in a fixed cell, 5 runs (3 atoms, 3,724 k-points, spin-polarised, 1 step): 12 to 16 s each on 16 vCPUs (AMD EPYC), summing to 71 s."]}}